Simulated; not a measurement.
{"material": "amorphous Si₅₄Mg₄₆ oxynitride with 38% N", "nominal_atomic_percent": {"Mg": 20.05, "N": 21.44, "O": 34.97, "Si": 23.54}, "how_its_cells_were_made": "The learned potential PET-MAD-S 1.6 cooled 6 melts of about 101 atoms (starting temperature 3700 to 3900 K) at 81 to 85 K/ps, with its pressure corrected to DFT's, to 45% of their starting temperature, and then to 300 K in a few ps. VASP, in r²SCAN+rVV10 without spin, then relaxed each glass's atoms and volume at 0 K. Springs kept the hot anions from pairing. So fast a quench leaves more disorder than a real glass has, and the composition may really crystallise or unmix.", "cell": "Number 3 of 6. One cell's values scatter about the glass's.", "atoms_in_the_cell": {"Mg": 21, "N": 22, "O": 36, "Si": 24}, "structure": {"method": "A learned potential's quench, last relaxed in r²SCAN+rVV10 by our DFT code.", "cubic_cell_side_angstrom": 10.599, "positions_angstrom": {"Mg": [[0.72, 8.19, 2.25], [6.19, 9.63, 3.29], [7.43, 4.7, 5.98], [4.57, 3.44, 5.8], [9.94, 2.87, 4.89], [1.86, 2.65, 10.16], [8.94, 5.85, 3.2], [5.23, 3.06, 8.84], [7.56, 4.88, 9.81], [4.54, 9.27, 0.94], [1.81, 1.68, 6.84], [5.48, 6.87, 4.32], [2.0, 8.0, 10.28], [6.44, 6.72, 1.32], [9.21, 1.59, 10.03], [0.34, 5.02, 9.72], [2.01, 5.43, 4.15], [6.52, 9.31, 6.09], [4.28, 1.66, 1.51], [9.23, 0.46, 6.35], [6.72, 0.76, 8.36]], "N": [[9.12, 7.73, 2.28], [8.77, 8.13, 9.82], [10.53, 9.48, 3.75], [5.55, 0.51, 4.55], [10.13, 6.52, 7.73], [3.91, 9.11, 9.57], [0.13, 6.84, 10.57], [2.09, 5.85, 8.6], [7.7, 0.09, 10.14], [2.93, 0.77, 0.18], [0.94, 1.55, 4.75], [9.32, 3.92, 6.6], [3.53, 3.86, 10.04], [0.99, 8.35, 8.52], [4.38, 4.41, 7.53], [3.1, 7.1, 4.03], [8.39, 1.58, 4.38], [2.73, 9.99, 4.73], [5.22, 8.02, 2.46], [6.53, 9.16, 8.15], [9.49, 3.72, 2.95], [0.45, 10.23, 6.42]], "O": [[1.1, 1.23, 2.07], [0.97, 5.73, 5.95], [2.72, 8.2, 1.53], [9.31, 3.85, 9.39], [4.37, 4.28, 4.1], [0.76, 3.93, 0.71], [2.28, 8.09, 6.52], [5.75, 5.31, 0.02], [7.95, 10.04, 2.31], [6.73, 3.04, 3.13], [5.73, 0.32, 1.47], [4.84, 3.56, 1.67], [3.68, 5.84, 1.59], [0.45, 1.27, 10.2], [1.92, 3.14, 8.16], [6.44, 2.93, 5.8], [4.85, 8.45, 5.5], [8.89, 5.97, 5.16], [0.8, 9.48, 0.69], [7.73, 8.89, 4.48], [5.87, 5.89, 5.89], [8.15, 1.84, 1.41], [4.85, 6.96, 8.24], [4.82, 1.13, 8.85], [0.51, 5.79, 2.8], [8.22, 5.9, 0.75], [7.29, 0.51, 6.49], [6.21, 8.22, 10.41], [1.63, 3.61, 3.18], [7.21, 2.75, 8.62], [9.37, 1.59, 7.95], [3.55, 1.79, 5.9], [3.35, 1.55, 3.29], [6.43, 5.56, 3.02], [6.99, 5.32, 8.0], [2.49, 0.07, 8.0]], "Si": [[1.74, 1.97, 3.34], [8.79, 3.11, 8.01], [1.31, 6.75, 7.43], [2.96, 4.42, 8.48], [8.93, 9.06, 3.33], [3.59, 0.15, 9.3], [4.36, 4.73, 0.58], [5.51, 5.7, 7.45], [7.45, 9.09, 9.59], [7.35, 0.4, 1.14], [3.69, 7.28, 2.43], [5.58, 4.17, 3.06], [5.26, 8.33, 8.94], [3.28, 8.39, 5.12], [1.28, 0.38, 0.65], [9.9, 5.54, 6.36], [0.37, 4.27, 2.23], [8.27, 2.53, 2.94], [0.92, 10.37, 4.78], [1.5, 9.45, 7.41], [10.18, 7.58, 9.09], [6.85, 1.47, 5.19], [9.21, 7.19, 0.69], [3.89, 0.74, 4.71]]}}, "density": {"method": "The volume that VASP's r²SCAN+rVV10 gave after the learned potential's quench.", "known_error": "It was 4% from the measured density (root mean square) in 45 oxide glasses and dense films.", "g_per_cm3": 2.89}, "thermal_conductivity": {"method": "Calculated by the harmonic theory of Allen and Feldman, in r²SCAN+rVV10 without spin, by our plane-wave PAW DFT code. That relaxed the cell's atoms again at its volume, to 0.003 eV/Å, and found its force constants by perturbation theory, at 500 eV and Γ. They were interpolated to 4×4×4 wavevectors, with the long-ranged forces of the Born charges. A mode's diffusivity sums its couplings to the others by the heat flux, and we gave that sum's delta function a Gaussian's standard deviation of 1.4 meV, which is four spacings of the lower half of the modes. The modes have Bose–Einstein statistics, and the structure is frozen at every temperature. Anharmonicity, the long free paths of sound waves, any electrons' heat and a film's interfaces are left out.", "known_error": "It usually reads low, and it failed its check on films. For about 55 bulk oxide glasses at room temperature, it gave a median 0.8 of the measured value, and 0.65 to 1.1 for eight in ten. About a quarter of those were measured as diffusivities, which we multiplied by our own heat capacities. For 19 oxide and nitride films the median was 0.8 too, but that range was 0.5 to 1.6, and it predicted the changes between one laboratory's films no better than assuming none. In–Zn and In–Ga–Zn oxides read 0.45 to 0.75, and no oxide of Hf or Zr could be checked. Other temperatures are nearly unchecked, and the cold values can be much lower still, as Si₃N₄'s was at 100 K.", "at_300_k_w_per_m_k": 1.25, "along_x_y_and_z_at_300_k_w_per_m_k": [1.29, 1.18, 1.27], "by_temperature_w_per_m_k": {"100 K": 0.536, "150 K": 0.811, "200 K": 1.01, "250 K": 1.15, "300 K": 1.25, "400 K": 1.38, "500 K": 1.45, "600 K": 1.5}}, "dielectric_response": {"method": "Perturbation theory in r²SCAN+rVV10 by our DFT code, on a shifted 2×2×2 mesh, with the ions' part from the harmonic modes at Γ. One soft mode can dominate that part in a cell.", "known_error": "These weren't themselves checked against measurements. In 356 oxide cells both constants were a median 2% above those of a method in VASP, whose static constant erred by about 25% against measured oxides. That one was 1.6 to 1.8 times too high for five of nine films with much La or Zr, and only 0.4 to 0.6 of the four highest measured constants, those of Nb₂O₅, SrTa₂O₆, LaLuO₃ and a bismuth borate.", "electronic_dielectric_constant": 3.11, "static_dielectric_constant": 10.5, "mean_born_charges_e": {"Mg": 2.04, "N": -2.21, "O": -1.88, "Si": 3.06}}, "run_times": ["r²SCAN+rVV10 relaxation, perturbation theory with a field and Allen–Feldman sums in our DFT code (103 atoms): 435 s on 16 vCPUs (AMD EPYC)."]}